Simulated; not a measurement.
{"formula": "SrTiO3", "space_group": "R-3c", "property": "point defect", "of": {"defect": "Co on Ti's site"}, "method": {"name": "HSE06 supercell at one k-point, with the atoms held where r²SCAN left them after a search in PBEsol, and corrected for its size", "program": "VASP 6.6.1, with our DFT code for the band gap and the permittivities, and pydefect 0.10.1 for the correction", "known_error": "Twelve levels of V to Ni in five semiconductors, none an oxide or halide, lay 0.2 eV too near the valence band on average and up to 0.75."}, "notes": ["Charges from +3 to −3 were calculated, in a supercell of 60 atoms whose images lie 9.6 Å apart. There, at one mean-value k-point, away from Γ, VASP relaxed 32 defect structures with PBEsol, and then, with r²SCAN, the best at each charge that the defect held. A relaxation stops, often at its first step in the second functional, once it is predicted to gain under 4 meV more in the first or 8 meV in the second, and that gain is counted. One that runs out of steps may have up to 50 meV left. The size correction (after Kumagai and Oba) uses a static permittivity taken as over 200. In our DFT code's perturbation theory with r²SCAN a polar vibration is imaginary, at 92i cm⁻¹, so the crystal has no static permittivity of its own, and that vibration is taken as real and very soft.", "Only the nearest neighbours are listed, so longer bonds may be left out.", "The remaining notes are on the crystal's structure and ground state.", "The gap in r²SCAN is typically 20 to 30% too narrow, by our tests."], "caution": "Some of these results are doubtful; see the notes after them.", "values": {"host_band_gap_eV": 3.4, "stable_charges": [3, 2, 1, 0, -1, -2], "transition_levels": [{"charges": "+3/+2", "above_valence_band_eV": 0.23, "below_conduction_band_eV": 3.17}, {"charges": "+2/+1", "above_valence_band_eV": 0.24, "below_conduction_band_eV": 3.16}, {"charges": "+1/0", "above_valence_band_eV": 0.4, "below_conduction_band_eV": 3.0}, {"charges": "0/-1", "above_valence_band_eV": 0.76, "below_conduction_band_eV": 2.64}, {"charges": "-1/-2", "above_valence_band_eV": 1.71, "below_conduction_band_eV": 1.69}]}, "structure": {"cell": {"a": 5.526, "c": 13.518}, "sites": [["Sr", "6a", 0, 0, 0.25], ["Ti", "6b", 0, 0, 0], ["O", "18e", 0.4815, 0, 0.25]], "relaxed_in": "r²SCAN", "starting_structure": "a calculated one from the Open Quantum Materials Database"}, "ground_state": {"method": "r²SCAN", "program": "our DFT code", "energy_above_hull_meV_per_atom": 0, "magnetic_order": "none"}, "notes_on_the_results": {"notes": ["By its imaginary polar vibration the perfect crystal would distort at 0 K, and these numbers are for the undistorted form.", "VASP then ran HSE06 on eight of the defect's structures and on the perfect cell, with the atoms held. Those are the states that were stable in r²SCAN or might become so, with any other spin that lay lowest in PBEsol but that neither of the two could hold, and the hybrid hasn't tested any other charge. The valence-band top is the perfect cell's highest level, moved by r²SCAN's step from its k-point to the true top, and the gap of 3.4 eV is HSE06's by our DFT code.", "As the Fermi level rises through the gap, the defect's charge goes from +3 to +2, then +1, then 0, then −1, then −2. (+3/+2) lies 0.23 eV above the valence-band top and 3.17 eV below the conduction-band bottom. (+2/+1) lies 0.24 eV above the valence-band top and 3.16 eV below the conduction-band bottom. (+1/0) lies 0.40 eV above the valence-band top and 3.00 eV below the conduction-band bottom. (0/−1) lies 0.76 eV above the valence-band top and 2.64 eV below the conduction-band bottom. (−1/−2) lies 1.71 eV above the valence-band top and 1.69 eV below the conduction-band bottom.", "Counting from the valence-band top, the study from r²SCAN's energies, in the same gap, has (+2/+1) at 0.74 eV; (+1/0) at 0.96 eV; (0/−1) at 1.23 eV; (−1/−2) at 2.43 eV; (−2/−3) at 3.22 eV.", "At a charge of −1, it has 6 O at 1.94 Å, where Ti had 6 O at 1.96 Å. At a charge of −2, with three unpaired electrons and 90% of the atoms' spin on one Co, it has 6 O at 2.01 to 2.08 Å, where Ti had 6 O at 1.96 Å. At a charge of 0, with one unpaired electron and 85% of the atoms' spin on one Co, it has 6 O at 1.88 to 1.93 Å, where Ti had 6 O at 1.96 Å. At a charge of +1, with two unpaired electrons and 68% of the atoms' spin on one Co, it has 6 O at 1.78 to 1.93 Å, where Ti had 6 O at 1.96 Å. At a charge of +2, with three unpaired electrons and 53% of the atoms' spin on one Co, it has 6 O at 1.81 to 1.94 Å, where Ti had 6 O at 1.96 Å.", "In HSE06 some of the charge is in a band at a charge of −3, so that state is left out.", "At a charge of +3, HSE06 leaves a force of 1.3 eV/Å, net of any in the perfect cell, on an atom, so that state might gain up to some tenths of an eV by relaxing.", "Where Co has a partly filled d or f shell, its levels are less sure, since its structures and spins come from semilocal functionals, and a hybrid too can misplace such a shell. That near the valence-band top, and at so high a charge, (+3/+2) and (+2/+1) may not lie in the gap at all, given the error of the correction for the cell's size.", "These further numbers aren't settled. A state at a charge of −3 isn't counted, since some of the charge is in a band. If it is counted, then by HSE06's own states, at +3, +2, +1, 0, −1, −2 and −3, (−2/−3) lies 0.09 eV below the conduction-band bottom. The energy of so spread an electron depends on the cell. At its one k-point, the perfect crystal's lowest empty level lies 0.35 eV above the conduction-band bottom, and the electron gains up to 0.18 eV by exchange with itself.", "The charges +2 and +1 are stable by 0.08 eV at most, which is within this method's error, so they may not all be stable. In the study in r²SCAN, the last hole at a charge of +3 is bound hardly more deeply, if at all, than one that traps itself in the perfect crystal, which gains perhaps 0.20 eV with its self-interaction avoided. So it may belong or pass to the host, and that charge may not be stable. In such a compound of Ti, HSE06's gap may be too wide as well as too narrow, and the levels' depths err with it."]}, "run_times": {"this_property": ["Our DFT code, r²SCAN single point, 2 runs (10 atoms): 6 s (4×4×4 k-mesh) and 6 s (7×7×7 k-mesh) on 4 vCPUs (AMD EPYC).", "Our DFT code, HSE06 single point (10 atoms, 4×4×4 k-mesh): 10 s on 16 vCPUs (AMD EPYC).", "Our DFT code, r²SCAN single point with band energies (10 atoms, 243 k-points, bands at 4 k-points): 7 s on 4 vCPUs (AMD EPYC).", "Our DFT code, r²SCAN DFPT Γ-point phonons, permittivity and Born charges with their ground state (10 atoms, 5×5×5 k-mesh, further k-points of its own for the field's response): 19 s on 16 vCPUs (AMD EPYC).", "pydefect, finite-size charge corrections, 45 runs: 2 to 6 s each on 4 vCPUs, summing to 2.1 min.", "Its runs, timed or not, include those on the perfect crystal, and the semilocal search for the defect's structures."]}}